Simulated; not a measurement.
{"formula": "C4H14N2O6S2Zn", "space_group": "C2/c", "property": "effective masses", "method": {"name": "r²SCAN+rVV10 without spin–orbit coupling or phonons, as the bare bands' conductivity masses, averaged over each edge's carriers at 300 K", "program": "The DFT code and BoltzTraP2 26.3.1"}, "notes": ["A carrier's mass is the harmonic mean over directions.", "The distance to the next band is the least at one k-point, among the states within 0.1 eV of the edge.", "Coordinates of k are in the reciprocal axes of the conventional cell.", "The remaining notes are on the crystal's structure and ground state.", "The gap in r²SCAN+rVV10 is typically 20 to 30% too narrow, by our tests."], "caution": "Some of these results are doubtful; see the notes after them.", "values": {"electron_mass_mₑ": 4.1, "electron_masses_by_direction_mₑ": {"at 15° from the normal to the ab plane": 2.5, "at 15° from a": 6.0, "along b": 6.5}, "electron_density_of_states_mass_mₑ": 3.8, "effective_density_of_conduction_states_at_300_K_per_cm3": 1.9e+20, "conduction_bottom_at": "Γ", "distance_to_the_next_conduction_band_eV": 0.0, "hole_mass_mₑ": 8.6, "hole_masses_by_direction_mₑ": {"at 16° from [101]": 3.9, "at 24° from [10−1]": 14, "along b": 45}, "hole_density_of_states_mass_mₑ": 11, "effective_density_of_valence_states_at_300_K_per_cm3": 8.7e+20, "valence_top_at": "near k = (0.27, 0, −0.35)", "distance_to_the_next_valence_band_eV": 0.0}, "structure": {"cell": {"a": 16.985, "b": 8.548, "c": 8.12, "beta": 106.96}, "sites": [["N", "8f", 0.1028, 0.1383, 0.129], ["H", "8f", 0.0606, 0.2154, 0.0526], ["H", "8f", 0.0908, 0.133, 0.2475], ["H", "8f", 0.0941, 0.0288, 0.0705], ["H", "8f", 0.1635, 0.3139, 0.9168], ["H", "8f", 0.198, 0.2952, 0.2368], ["H", "8f", 0.1939, 0.1173, 0.9069], ["H", "8f", 0.2295, 0.0993, 0.2281], ["Zn", "4e", 0, 0.5219, 0.25], ["C", "8f", 0.1889, 0.1907, 0.1562], ["C", "8f", 0.2058, 0.2233, 0.9864], ["O", "8f", 0.0214, 0.3374, 0.5766], ["O", "8f", 0.0994, 0.415, 0.379], ["O", "8f", 0.093, 0.1434, 0.4609], ["S", "8f", 0.1039, 0.308, 0.5347]], "relaxed_in": "r²SCAN+rVV10", "starting_structure": "a measured one from the Crystallography Open Database"}, "ground_state": {"method": "r²SCAN+rVV10", "program": "dft", "energy_above_hull_meV_per_atom": 144, "magnetic_order": "none"}, "notes_on_the_results": {"on_the_method": {"known_error": "We have no test on bands as narrow as its electrons' and holes', whose masses depend strongly on the functional, and whose real carriers often hop as small polarons."}}, "run_times": {"this_property": ["r²SCAN+rVV10 single point with band energies, 7 runs (58 atoms, 24 k-points): from 9 s (bands at 1 k-point) to 95 s (bands at 320 k-points) on 16 vCPUs (AMD EPYC), summing to 5.2 min.", "BoltzTraP2, band interpolation and Boltzmann transport (58 atoms, 8 bands, 497 irreducible k-points): 16 s on 4 vCPUs (AMD EPYC).", "Together these used 85 vCPU-minutes."]}}